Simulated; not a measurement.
{"formula": "KAgC2", "space_group": "P4/mmm", "property": "Bader charges", "method": {"name": "r²SCAN, with Bader's analysis of the density", "program": "our DFT code", "known_error": "In our tests on over 100 crystals, our DFT code's and VASP's mean charges of an element differed by 0.01 e in the median, and by about 0.3 e at most, in perchlorates, where our DFT code's match a calculation with all the electrons."}, "notes": ["A Bader charge is not an oxidation state: in a salt it's usually smaller, and in an alloy it also counts how the atoms share the space.", "Our own script averages the atoms' charges, and gives any maximum of the density on a bond between two like atoms of a non-metal or metalloid to those atoms.", "The remaining notes are on the crystal's structure and ground state.", "In an intermetallic compound, boride, carbide or silicide of a transition metal, the gap in r²SCAN can be too wide as well as too narrow."], "values": {"mean_charges_e": {"K": 0.84, "Ag": 0.28, "C": -0.56}, "mean_basin_volumes_Å3": {"K": 22.5, "Ag": 35.7, "C": 17.8}}, "structure": {"cell": {"a": 4.25, "c": 5.297}, "sites": [["K", "1a", 0, 0, 0], ["Ag", "1d", 0.5, 0.5, 0.5], ["C", "2h", 0.5, 0.5, 0.117]], "relaxed_in": "r²SCAN", "starting_structure": "a calculated one from the Materials Project"}, "ground_state": {"method": "r²SCAN", "program": "our DFT code", "energy_above_hull_meV_per_atom": 346, "magnetic_order": "none"}, "run_times": {"this_property": ["Our DFT code, r²SCAN single point with Bader charges (4 atoms, 360 k-points): 6 s on 4 vCPUs (Intel Xeon)."]}}